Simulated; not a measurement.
{"formula": "Cs2TaCl6", "space_group": "Fm-3m", "property": "surface energy and band edges", "of": {"face": "(3 3 1)", "termination": "2 Cl, with CsCl at 1.07 Å beneath it as cut"}, "method": {"name": "r²SCAN+rVV10 on a slab, with HSE06 for the band edges that are marked so", "program": "dft", "known_error": "Magnets with a gap are untested, and on ten faces of other crystals ionisation energies were on average 0.8 eV too low in r²SCAN and 0.4 eV off in HSE06, and up to 1.7 and 1.1 too low."}, "notes": ["The slab was started in the crystal's magnetic order, and no other was tried at the face.", "The band edges are the crystal's own, and leave out the face's states in the gap.", "The moments are sizes, for each element's outermost atoms, however deep those lie. Each is within a sphere whose radius is about 0.4 of its atom's shortest bond, so a change in that bond at the face changes the value by that alone.", "The cut isn't flat, but goes round some atoms.", "The cut breaks 15.7 Cs–Cl (3.60 to 3.63 Å) bonds per nm², for the two new faces together.", "The slab's atoms weren't shaken in DFT, so any distortion that orders the orbitals at the face may have been missed. In our tests with a U on six faces whose ions have a choice of orbitals, shaking lowered two surface energies, by 12 and 23%.", "The slab is bare and stoichiometric. A learned potential (PET-OMat) chose its cut and starting positions, from which r²SCAN+rVV10 relaxed it, with its middle held. A reconstruction may have been missed.", "The values leave out spin–orbit coupling.", "The remaining notes are on the crystal's structure and ground state.", "Without a U, the gap in r²SCAN+rVV10 of a compound with moments on an open d shell can be several times too narrow.", "The magnetic orders were compared without spin–orbit coupling, which is strong on Ta, and can change which is lowest.", "r²SCAN+rVV10 can choose the wrong magnetic order, or give one to a crystal that really has none."], "caution": "Some of these results are doubtful; see the notes after them.", "structure": {"cell": {"a": 10.217}, "sites": [["Cs", "8c", 0.25, 0.25, 0.25], ["Ta", "4a", 0, 0, 0], ["Cl", "24e", 0.2365, 0, 0]], "relaxed_in": "r²SCAN+rVV10", "starting_structure": "a measured one from the Crystallography Open Database", "slab": {"atoms": 72, "thickness_A": 18.6, "surface_cell": {"a": 7.25, "b": 16.19, "gamma": 77.1}}}, "values": {"surface_energy_J_per_m2": 0.2, "ionisation_energy_eV": 4.27, "electron_affinity_eV": 3.89, "ionisation_energy_hse06_eV": 4.94, "electron_affinity_hse06_eV": 3.58, "gap_at_face_eV": 0.18, "filled_surface_states_above_valence_top_eV": 0.2, "tensile_surface_stress_averaged_over_directions_N_per_m": 0.2, "outer_atoms_move_out_from_slab_middle_A": {"Cl": 0.05}, "moment_within_spheres_of_topmost_atoms_μB": {"Ta": 0.53}, "their_moment_within_spheres_in_the_crystal_μB": {"Ta": 0.55}}, "ground_state": {"method": "r²SCAN+rVV10", "program": "dft", "energy_above_hull_meV_per_atom": 0, "magnetic_order": "ferromagnetic"}, "notes_on_the_results": {"notes": ["Those differ slightly, which adds to the error of any difference between the runs, and can by itself fail a check.", "The remaining notes are on the crystal's structure and ground state.", "A distortion to a lower symmetry strains the crystal by up to 0.8% and shifts atoms by up to 0.03 Å, which is averaged out in the structure that is given."]}, "run_times": {"this_property": ["The learned potential PET-OMat, first guess at the structure, which DFT may not use (9 atoms): 12 s on 4 vCPUs (AMD EPYC).", "The learned potential PET-OMat, screening and relaxations of candidate slabs, 3 runs (at most 96 atoms): from 39 s (1 face) to 3.2 min (8 faces) on 16 vCPUs, summing to 6.1 min.", "r²SCAN+rVV10 relaxation in a fixed cell (18 atoms, 16 k-points, spin-polarised, cell with vacuum, 7 steps): 3.1 min on 16 vCPUs (Intel Xeon).", "r²SCAN+rVV10 relaxation in a fixed cell, 6 runs (spin-polarised, cell with vacuum): from 17 s (18 atoms, 25 k-points, 4 steps) to 6.5 min (72 atoms, 8 k-points, 5 steps) on 16 vCPUs, summing to 16 min.", "r²SCAN+rVV10 single point, 9 runs (spin-polarised): from 20 s (18 atoms, 64 k-points, cell with vacuum) to 5.5 min (72 atoms, 8 k-points, cell with vacuum) on 16 vCPUs (AMD EPYC), summing to 12 min.", "r²SCAN+rVV10 single point, 3 runs (spin-polarised): from 27 s to 34 s (both of those: 9 atoms, 120 k-points) on 4 vCPUs (AMD EPYC), summing to 90 s.", "HSE06 single point with band energies (9 atoms, 3×3×3 k-mesh, bands at 2 k-points, spin-polarised): 23 s on 16 vCPUs (AMD EPYC).", "r²SCAN+rVV10 single point with band energies, 2 runs (9 atoms, bands at 1 k-point, spin-polarised): 8 s (3×3×3 k-mesh) and 9 s (4×4×4 k-mesh) on 4 vCPUs (AMD EPYC).", "r²SCAN+rVV10 single point with band energies, 2 runs (spin-polarised, cell with vacuum): 2.4 min (45 atoms, 12 k-points, bands at 14 k-points) and 6.0 min (72 atoms, 8 k-points, bands at 17 k-points) on 16 vCPUs (AMD EPYC).", "HSE06 single point, 3 runs (spin-polarised, cell with vacuum): from 2.7 min (18 atoms, 9 k-points) to 7.6 min (45 atoms, 3 k-points) on 16 vCPUs, summing to 15 min.", "Together these used 16 vCPU-hours.", "These runs were for 3 cuts of its faces together."]}}